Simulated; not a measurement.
{"series": "Guests making the same hops into vacancies of amorphous W₂N: hop 1, between sites of W", "what_changes": "the guest", "about": "These values are gathered from the members' own records, and the series may have further members that aren't given here. A pair of members is compared in the methods that have both. The methods disagree on it if two put it in opposite orders, each by more than any stated margin, and it's otherwise too close to tell if one is within that margin. Signs are counted likewise. A percentage is null where the mean size is within the margin. Agreement between methods doesn't show that they're right.", "quantities": [{"quantity": "the energy of putting the guest on that site, against both elements, in eV", "methods_and_checks": ["Plane-wave PAW DFT, on paths that a learned potential proposed, in cells of 100 to 120 atoms that learned potentials quenched. The other methods are single points on them, and PBEsol's and RPBE's are scaled to their own volumes. This sort of host hasn't been checked. In metallic glasses, changes between guests in the main method's mean activation over the host's own atom missed those in measured activation energies of diffusion by 105% of their size. Sites differ, and one guest's barriers in one host scatter by a median 60% of their mean."], "members": [{"member": "Li", "r²SCAN": 0.27, "PBEsol": 0.3, "RPBE": 0.21}, {"member": "Be", "r²SCAN": -0.49, "PBEsol": -0.47, "RPBE": -0.56}, {"member": "B", "note": "With no vacancy beside it, the guest slid 1.3 Å off the site.", "r²SCAN": -0.94, "PBEsol": -0.9, "RPBE": -0.94}, {"member": "Na", "r²SCAN": 2.45, "PBEsol": 2.64, "RPBE": 2.54}, {"member": "Mg", "r²SCAN": 0.69, "PBEsol": 0.75, "RPBE": 0.66}, {"member": "Al", "r²SCAN": -0.68, "PBEsol": -0.66, "RPBE": -0.68}, {"member": "Si", "r²SCAN": -1.34, "PBEsol": -1.49, "RPBE": -1.33}, {"member": "P", "r²SCAN": -1.79, "PBEsol": -1.95, "RPBE": -1.66}, {"member": "K", "r²SCAN": 5.77, "PBEsol": 5.57, "RPBE": 5.9}, {"member": "Ti", "r²SCAN": -1.35, "PBEsol": -1.24, "RPBE": -1.2}, {"member": "V", "r²SCAN": -1.04, "PBEsol": -0.92, "RPBE": -0.91}, {"member": "Cr"}, {"member": "Mn"}, {"member": "Fe"}, {"member": "Co"}, {"member": "Ni"}, {"member": "Cu", "r²SCAN": 0.09, "PBEsol": 0.09, "RPBE": 0.08}, {"member": "Zn", "r²SCAN": 0.03, "PBEsol": 0.04, "RPBE": 0.1}, {"member": "Ga", "r²SCAN": -0.5, "PBEsol": -0.54, "RPBE": -0.4}, {"member": "Ge", "r²SCAN": -0.6, "PBEsol": -0.77, "RPBE": -0.56}, {"member": "Y", "r²SCAN": 1.06, "PBEsol": 0.97, "RPBE": 1.02}, {"member": "Zr", "r²SCAN": -0.53, "PBEsol": -0.45, "RPBE": -0.46}, {"member": "Nb", "r²SCAN": -0.69, "PBEsol": -0.58, "RPBE": -0.61}, {"member": "Mo", "r²SCAN": -0.26, "PBEsol": -0.24, "RPBE": -0.25}, {"member": "Ru", "r²SCAN": -0.4, "PBEsol": -0.39, "RPBE": -0.41}, {"member": "Rh", "r²SCAN": -0.68, "PBEsol": -0.65, "RPBE": -0.66}, {"member": "Pd", "r²SCAN": -0.08, "PBEsol": -0.17, "RPBE": -0.1}, {"member": "Ag", "r²SCAN": 1.56, "PBEsol": 1.36, "RPBE": 1.5}, {"member": "In", "r²SCAN": 1.33, "PBEsol": 1.27, "RPBE": 1.5}, {"member": "Sn", "r²SCAN": 1.0, "PBEsol": 0.88, "RPBE": 1.05}, {"member": "Sb", "r²SCAN": 1.04, "PBEsol": 0.82, "RPBE": 1.04}, {"member": "La", "r²SCAN": 3.0, "PBEsol": 2.65, "RPBE": 2.81}, {"member": "Hf", "r²SCAN": -0.65, "PBEsol": -0.54, "RPBE": -0.51}, {"member": "Ta", "r²SCAN": -0.67, "PBEsol": -0.56, "RPBE": -0.58}, {"member": "Re", "r²SCAN": 0.08, "PBEsol": 0.09, "RPBE": 0.1}, {"member": "Ir", "r²SCAN": -0.71, "PBEsol": -0.65, "RPBE": -0.7}, {"member": "Pt", "r²SCAN": -0.64, "PBEsol": -0.63, "RPBE": -0.63}, {"member": "Au", "r²SCAN": 0.82, "PBEsol": 0.67, "RPBE": 0.78}, {"member": "Bi", "r²SCAN": 2.85, "PBEsol": 2.53, "RPBE": 2.79}]}, {"quantity": "the guest's binding to the vacancy, positive where they attract, in eV", "methods_and_checks": ["Plane-wave PAW DFT, on paths that a learned potential proposed, in cells of 100 to 120 atoms that learned potentials quenched. The other methods are single points on them, and PBEsol's and RPBE's are scaled to their own volumes. This sort of host hasn't been checked. In metallic glasses, changes between guests in the main method's mean activation over the host's own atom missed those in measured activation energies of diffusion by 105% of their size. Sites differ, and one guest's barriers in one host scatter by a median 60% of their mean."], "members": [{"member": "Li", "note": "Its record lists a doubt.", "r²SCAN": 0.42, "PBEsol": 0.24, "RPBE": 0.4}, {"member": "Be", "note": "The guest's places with and without the vacancy are 1.0 Å apart, so the difference between two sites might count as binding."}, {"member": "B", "note": "The guest's places with and without the vacancy are 1.9 Å apart, so the difference between two sites would count as binding."}, {"member": "Na", "note": "The guest's places with and without the vacancy are 2.1 Å apart, so the difference between two sites would count as binding."}, {"member": "Mg", "note": "The pair falls from its start with hardly any barrier, so that is no resting place."}, {"member": "Al", "r²SCAN": -0.28, "PBEsol": -0.26, "RPBE": -0.25}, {"member": "Si", "note": "Its record lists a doubt.", "r²SCAN": -0.89, "PBEsol": -0.87, "RPBE": -0.78}, {"member": "P", "r²SCAN": -0.78, "PBEsol": -0.84, "RPBE": -0.7}, {"member": "K", "note": "The guest's places with and without the vacancy are 3.7 Å apart, so the difference between two sites would count as binding."}, {"member": "Ti", "r²SCAN": 0.22, "PBEsol": 0.25, "RPBE": 0.23}, {"member": "V", "r²SCAN": -0.08, "PBEsol": -0.06, "RPBE": -0.05}, {"member": "Cr"}, {"member": "Mn"}, {"member": "Fe"}, {"member": "Co"}, {"member": "Ni"}, {"member": "Cu", "r²SCAN": -0.48, "PBEsol": -0.47, "RPBE": -0.4}, {"member": "Zn", "note": "The pair falls from its start with hardly any barrier, so that is no resting place."}, {"member": "Ga", "r²SCAN": -0.47, "PBEsol": -0.45, "RPBE": -0.35}, {"member": "Ge", "r²SCAN": -0.51, "PBEsol": -0.51, "RPBE": -0.4}, {"member": "Y", "note": "The guest's places with and without the vacancy are 1.6 Å apart, so the difference between two sites might count as binding."}, {"member": "Zr", "note": "Its record lists a doubt.", "r²SCAN": 0.99, "PBEsol": 1.01, "RPBE": 0.89}, {"member": "Nb", "note": "Its record lists a doubt.", "r²SCAN": 0.24, "PBEsol": 0.27, "RPBE": 0.23}, {"member": "Mo", "r²SCAN": 0.09, "PBEsol": 0.09, "RPBE": 0.08}, {"member": "Ru", "r²SCAN": -0.23, "PBEsol": -0.35, "RPBE": -0.22}, {"member": "Rh", "r²SCAN": -0.16, "PBEsol": -0.24, "RPBE": -0.13}, {"member": "Pd", "r²SCAN": 0.02, "PBEsol": -0.04, "RPBE": 0.05}, {"member": "Ag", "note": "The guest's places with and without the vacancy are 2.0 Å apart, so the difference between two sites would count as binding."}, {"member": "In", "note": "The guest's places with and without the vacancy are 1.8 Å apart, so the difference between two sites might count as binding."}, {"member": "Sn", "r²SCAN": 0.37, "PBEsol": 0.32, "RPBE": 0.42}, {"member": "Sb", "r²SCAN": 0.42, "PBEsol": 0.36, "RPBE": 0.46}, {"member": "La", "note": "The guest's places with and without the vacancy are 3.9 Å apart, so the difference between two sites would count as binding."}, {"member": "Hf", "r²SCAN": 0.75, "PBEsol": 0.8, "RPBE": 0.72}, {"member": "Ta", "r²SCAN": 0.17, "PBEsol": 0.2, "RPBE": 0.18}, {"member": "Re", "r²SCAN": -0.02, "PBEsol": -0.06, "RPBE": -0.04}, {"member": "Ir", "r²SCAN": -0.32, "PBEsol": -0.38, "RPBE": -0.28}, {"member": "Pt", "r²SCAN": -0.17, "PBEsol": -0.22, "RPBE": -0.13}, {"member": "Au", "r²SCAN": 0.05, "PBEsol": -0.02, "RPBE": 0.08}, {"member": "Bi", "r²SCAN": 1.02, "PBEsol": 0.93, "RPBE": 1.04}]}, {"quantity": "the hop's barrier, in eV", "methods_and_checks": ["Plane-wave PAW DFT, on paths that a learned potential proposed, in cells of 100 to 120 atoms that learned potentials quenched. The other methods are single points on them, and PBEsol's and RPBE's are scaled to their own volumes. This sort of host hasn't been checked. In metallic glasses, changes between guests in the main method's mean activation over the host's own atom missed those in measured activation energies of diffusion by 105% of their size. Sites differ, and one guest's barriers in one host scatter by a median 60% of their mean."], "members": [{"member": "Li", "note": "Its record lists a doubt.", "r²SCAN": 0.17, "PBEsol": 0.13, "RPBE": 0.18}, {"member": "Be", "r²SCAN": 0.56, "PBEsol": 0.35, "RPBE": 0.44}, {"member": "B", "note": "Its record lists a doubt.", "r²SCAN": 1.43, "PBEsol": 1.27, "RPBE": 1.31}, {"member": "Na", "note": "From both sites the guest relaxed to within 1 Å of one place, so it makes no hop between them."}, {"member": "Mg", "note": "The guest hardly rests at its start, as its path rises by under 0.05 eV, on the band or in the single points."}, {"member": "Al", "r²SCAN": 0.35, "PBEsol": 0.23, "RPBE": 0.28}, {"member": "Si", "note": "Its record lists a doubt.", "r²SCAN": 1.15, "PBEsol": 1.17, "RPBE": 1.3}, {"member": "P", "note": "From both sites the guest relaxed to within 1 Å of one place, so it makes no hop between them."}, {"member": "K", "note": "From both sites the guest relaxed to within 1 Å of one place, so it makes no hop between them."}, {"member": "Ti", "r²SCAN": 0.63, "PBEsol": 0.6, "RPBE": 0.65}, {"member": "V", "r²SCAN": 1.03, "PBEsol": 1.03, "RPBE": 1.02}, {"member": "Cr"}, {"member": "Mn"}, {"member": "Fe"}, {"member": "Co"}, {"member": "Ni"}, {"member": "Cu", "r²SCAN": 0.13, "PBEsol": 0.13, "RPBE": 0.1}, {"member": "Zn", "note": "The guest hardly rests at its start, as its path rises by under 0.05 eV, on the band or in the single points."}, {"member": "Ga", "note": "From both sites the guest relaxed to within 1 Å of one place, so it makes no hop between them."}, {"member": "Ge", "note": "From both sites the guest relaxed to within 1 Å of one place, so it makes no hop between them."}, {"member": "Y", "note": "From both sites the guest relaxed to within 1 Å of one place, so it makes no hop between them."}, {"member": "Zr", "note": "Its record lists a doubt.", "r²SCAN": 0.28, "PBEsol": 0.29, "RPBE": 0.33}, {"member": "Nb", "note": "Its record lists a doubt.", "r²SCAN": 0.68, "PBEsol": 0.64, "RPBE": 0.75}, {"member": "Mo", "r²SCAN": 1.14, "PBEsol": 1.07, "RPBE": 1.12}, {"member": "Ru", "r²SCAN": 1.25, "PBEsol": 1.17, "RPBE": 1.19}, {"member": "Rh", "r²SCAN": 1.07, "PBEsol": 0.97, "RPBE": 0.98}, {"member": "Pd", "r²SCAN": 0.49, "PBEsol": 0.44, "RPBE": 0.44}, {"member": "Ag", "note": "From both sites the guest relaxed to within 1 Å of one place, so it makes no hop between them."}, {"member": "In", "note": "From both sites the guest relaxed to within 1 Å of one place, so it makes no hop between them."}, {"member": "Sn", "note": "From both sites the guest relaxed to within 1 Å of one place, so it makes no hop between them."}, {"member": "Sb", "note": "From both sites the guest relaxed to within 1 Å of one place, so it makes no hop between them."}, {"member": "La", "note": "From both sites the guest relaxed to within 1 Å of one place, so it makes no hop between them."}, {"member": "Hf", "r²SCAN": 0.36, "PBEsol": 0.37, "RPBE": 0.4}, {"member": "Ta", "r²SCAN": 0.83, "PBEsol": 0.77, "RPBE": 0.87}, {"member": "W", "r²SCAN": 1.27, "PBEsol": 1.15, "RPBE": 1.23}, {"member": "Re", "r²SCAN": 1.31, "PBEsol": 1.26, "RPBE": 1.26}, {"member": "Ir", "r²SCAN": 1.36, "PBEsol": 1.24, "RPBE": 1.26}, {"member": "Pt", "r²SCAN": 0.75, "PBEsol": 0.68, "RPBE": 0.69}, {"member": "Au", "r²SCAN": 0.12, "PBEsol": 0.12, "RPBE": 0.11}, {"member": "Bi", "note": "From both sites the guest relaxed to within 1 Å of one place, so it makes no hop between them."}]}, {"quantity": "the energy of forming the vacancy beside the guest and making the hop, over that for the host's own atom, in eV", "methods_and_checks": ["Plane-wave PAW DFT, on paths that a learned potential proposed, in cells of 100 to 120 atoms that learned potentials quenched. The other methods are single points on them, and PBEsol's and RPBE's are scaled to their own volumes. This sort of host hasn't been checked. In metallic glasses, changes between guests in the main method's mean activation over the host's own atom missed those in measured activation energies of diffusion by 105% of their size. Sites differ, and one guest's barriers in one host scatter by a median 60% of their mean."], "members": [{"member": "Li", "note": "Its record lists a doubt.", "r²SCAN": -1.53, "PBEsol": -1.26, "RPBE": -1.46}, {"member": "Be", "note": "The guest's places with and without the vacancy are 1.0 Å apart, so the difference between two sites might count as binding."}, {"member": "B", "note": "The guest's places with and without the vacancy are 1.9 Å apart, so the difference between two sites would count as binding."}, {"member": "Na", "note": "From both sites the guest relaxed to within 1 Å of one place, so it makes no hop between them."}, {"member": "Mg", "note": "The guest hardly rests at its start, as its path rises by under 0.05 eV, on the band or in the single points."}, {"member": "Al", "r²SCAN": -0.64, "PBEsol": -0.66, "RPBE": -0.7}, {"member": "Si", "note": "Its record lists a doubt.", "r²SCAN": 0.77, "PBEsol": 0.88, "RPBE": 0.85}, {"member": "P", "note": "From both sites the guest relaxed to within 1 Å of one place, so it makes no hop between them."}, {"member": "K", "note": "From both sites the guest relaxed to within 1 Å of one place, so it makes no hop between them."}, {"member": "Ti", "r²SCAN": -0.87, "PBEsol": -0.8, "RPBE": -0.81}, {"member": "V", "r²SCAN": -0.16, "PBEsol": -0.07, "RPBE": -0.16}, {"member": "Cr"}, {"member": "Mn"}, {"member": "Fe"}, {"member": "Co"}, {"member": "Ni"}, {"member": "Cu", "r²SCAN": -0.67, "PBEsol": -0.55, "RPBE": -0.73}, {"member": "Zn", "note": "The guest hardly rests at its start, as its path rises by under 0.05 eV, on the band or in the single points."}, {"member": "Ga", "note": "From both sites the guest relaxed to within 1 Å of one place, so it makes no hop between them."}, {"member": "Ge", "note": "From both sites the guest relaxed to within 1 Å of one place, so it makes no hop between them."}, {"member": "Y", "note": "From both sites the guest relaxed to within 1 Å of one place, so it makes no hop between them."}, {"member": "Zr", "note": "Its record lists a doubt.", "r²SCAN": -1.98, "PBEsol": -1.87, "RPBE": -1.79}, {"member": "Nb", "note": "Its record lists a doubt.", "r²SCAN": -0.84, "PBEsol": -0.77, "RPBE": -0.72}, {"member": "Mo", "r²SCAN": -0.23, "PBEsol": -0.17, "RPBE": -0.19}, {"member": "Ru", "r²SCAN": 0.2, "PBEsol": 0.37, "RPBE": 0.19}, {"member": "Rh", "r²SCAN": -0.05, "PBEsol": 0.05, "RPBE": -0.12}, {"member": "Pd", "r²SCAN": -0.81, "PBEsol": -0.67, "RPBE": -0.84}, {"member": "Ag", "note": "From both sites the guest relaxed to within 1 Å of one place, so it makes no hop between them."}, {"member": "In", "note": "From both sites the guest relaxed to within 1 Å of one place, so it makes no hop between them."}, {"member": "Sn", "note": "From both sites the guest relaxed to within 1 Å of one place, so it makes no hop between them."}, {"member": "Sb", "note": "From both sites the guest relaxed to within 1 Å of one place, so it makes no hop between them."}, {"member": "La", "note": "From both sites the guest relaxed to within 1 Å of one place, so it makes no hop between them."}, {"member": "Hf", "r²SCAN": -1.66, "PBEsol": -1.59, "RPBE": -1.55}, {"member": "Ta", "r²SCAN": -0.61, "PBEsol": -0.59, "RPBE": -0.54}, {"member": "Re", "r²SCAN": 0.05, "PBEsol": 0.17, "RPBE": 0.07}, {"member": "Ir", "r²SCAN": 0.4, "PBEsol": 0.47, "RPBE": 0.31}, {"member": "Pt", "r²SCAN": -0.35, "PBEsol": -0.25, "RPBE": -0.41}, {"member": "Au", "r²SCAN": -1.2, "PBEsol": -1.02, "RPBE": -1.2}, {"member": "Bi", "note": "From both sites the guest relaxed to within 1 Å of one place, so it makes no hop between them."}]}]}